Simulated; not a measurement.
{"formula": "Au5GaSb", "space_group": "P4/mmm", "property": "Mössbauer parameters", "of": {"nucleus": "197Au"}, "method": {"name": "r²SCAN", "program": "dft", "known_error": "Those of linear gold(I) were 11 to 38% too small, and those of square-planar gold(III) up to 1.9 mm/s off, most of all where the measured one is near zero."}, "notes": ["Spin–orbit coupling is left out, which can move the gradients at and beside Au and Sb. In our tests it moved some heavy elements' by next to nothing, and Bi's in Bi₂Se₃ by over half."], "structure": {"cell": {"a": 4.084, "c": 8.215}, "sites": [["Au", "1a", 0, 0, 0], ["Au", "4i", 0, 0.5, 0.2503], ["Ga", "1c", 0.5, 0.5, 0], ["Sb", "1b", 0, 0, 0.5]], "relaxed_in": "r²SCAN", "starting_structure": "a calculated one from the Alexandria database"}, "values": {"sites": {"Au1": {"isomer_shift_mm_per_s": null, "quadrupole_splitting_mm_per_s": -0.88, "Vzz_1e21_V_per_m2": -8.32, "asymmetry": 0, "Vzz_axis": "along c"}, "Au2": {"isomer_shift_mm_per_s": null, "quadrupole_splitting_mm_per_s": 0.7, "Vzz_1e21_V_per_m2": 6.45, "asymmetry": 0.38, "Vzz_axis": "along c"}}}, "ground_state": {"method": "r²SCAN", "program": "dft", "energy_above_hull_meV_per_atom": 109, "magnetic_order": "none"}, "notes_on_the_results": {"notes": ["The parameters are for atoms at rest. Velocities are for the γ ray of 77.3 keV. The splitting has the sign of eQVzz, for the ground level's tabulated quadrupole moment Q of +547 mb (Stone, IAEA, INDC(NDS)-0833, 2021). A site's number counts its element's sites in the structure's order.", "At Au1 the isomer shift comes out as +0.23 mm/s.", "At Au2 the isomer shift comes out as +0.92 mm/s.", "By Löwdin's projections in the DFT code, Au1's d orbitals hold 9.70 electrons, and dxy + dx²−y² − (dxz + dyz)/2 − dz² is −0.03, with z along the axis of Vzz; Au2's d orbitals hold 9.70 electrons, and dxy + dx²−y² − (dxz + dyz)/2 − dz² is +0.01, with z along the axis of Vzz. These counts move charge from anions to cations, so they compare only between sites with like neighbours, and to about 0.03 electron. A positive imbalance makes Vzz more positive, but uneven p orbitals, which aren't counted, often outweigh it.", "The isomer shift is against a source in Pt, from the density at the nucleus by a straight line that is fitted to the measured shifts of 12 sites. It misses those by nearly a fifth of their range, so the shift isn't given as a value."]}, "run_times": {"this_property": ["r²SCAN single point with electric field gradients (7 atoms, 2,744 k-points): 76 s on 4 vCPUs (Intel Xeon).", "r²SCAN single point with electric field gradients on a coarser k-mesh as a check (7 atoms, 1,352 k-points): 44 s on 4 vCPUs (Intel Xeon).", "r²SCAN single point (7 atoms, 648 k-points): 17 s on 4 vCPUs (AMD EPYC).", "Together these used 9.1 vCPU-minutes."]}}